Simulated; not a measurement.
{"material": "amorphous Dy₀.₇Ga₀.₃O₀.₉₁N₀.₃₉ on GaN", "family": "amorphous insulators on GaN and silicon carbide", "design": {"channel": "GaN", "host": "Dy", "guest": "Ga", "share": 0.3, "nitrogen": 0.3}, "what": "one cell of amorphous Dy₀.₇Ga₀.₃O₀.₉₁N₀.₃₉", "formula": "Dy32Ga14N18O42", "method": "Quenched from the melt with the learned potential PET-MAD, which also gave the vibrations, and relaxed with its cell in r²SCAN (our DFT code). The gap with vibrations is from one snapshot, so its difference from the gap at rest is noisy. A gap is at Γ. It passes over one filled level for every 20 anions, and up to as many empty ones that are spread over fewer than ten atoms. The optical permittivity is from r²SCAN in VASP.", "check_against_measurements": {"summary": "Barriers for holes were compared with 18 photoemission values from three groups, mostly of simple oxides on GaN. A change of insulator within one group's values was 0.63 eV off, against 1.03 eV for predicting no change, but among the metal oxides alone it was hardly better than predicting no change. Barriers for electrons failed the same check (1.6 eV off, no better than no change), and oxynitrides, the interface's own dipole and the other properties are unchecked.", "properties": {"barrier for holes": {"bar": "missed, with an error in a change of 0.63 eV, where 0.5 was allowed and predicting no change gives 1.03", "least_change_taken_as_resolved": "0.65 eV"}}, "failed": {"barrier for electrons": "an error in a change of 1.63 eV, against a bar of 0.50 and 1.60 for predicting no change"}}, "known_limit": "Against 12 measured cases on GaN and SiC, ten of this method's conduction edges were within about 0.8 eV, as often high as low. MgO's was about 3 eV too low, and that of an oxide of Al and Ti 1.5 eV too high. So a change in the barrier for electrons between insulators was no better than predicting none. Where our DFT code holds a lanthanide's 4f shell in the core, it uses pslibrary's PAW files with an added f projector. That projector was set by agreement with VASP, so a repeat in VASP isn't wholly independent.", "caveats": ["The learned potential treated Dy as Y. DFT has Dy with its 4f shell in the core, so the edges leave out any 4f levels.", "By our own rule, a cell is partly crystallised if its cations' strongest Bragg peak is over half a perfect crystal's. Glassy ones have 0.15 to 0.4 of it, and some lie between.", "The hybrid's gaps of these glasses can miss those of real films by about 2 eV either way. Silica's is 9.9 eV against a measured 8.9 (Afanas'ev and Stesmans, 2000), and MgO's barriers on GaN are 2.3 eV for holes and 0.1 for electrons, against a measured 1.2 and 2.8 (Supardan and colleagues, 2019)."], "quench_ps": 13.8, "partly_crystallised": false, "density_g_cm3": 7.751, "optical_permittivity_zz": 4.516, "gap_ev": {"r2scan": 2.696, "hse06": 3.514, "dielectric_dependent_pbe0": 4.005, "dielectric_dependent_pbe0_with_vibrations": 3.874}, "cations": {"Dy": {"anions_around": 6.0, "median_bond_angstrom": 2.31}, "Ga": {"anions_around": 3.929, "median_bond_angstrom": 1.92}}, "largest_force_left_ev_angstrom": 0.04, "structure_from_learned_potential": {"lattice_angstrom": [[11.583, 0.0, 0.0], [0.0, 11.583, 0.0], [0.0, 0.0, 11.583]], "sites_fractional": [["O", 0.0089, 0.0438, 0.4147], ["Ga", 0.5419, 0.4229, 0.4113], ["Ga", 0.0079, 0.8897, 0.4922], ["O", 0.633, 0.717, 0.7715], ["Dy", 0.7075, 0.94, 0.5654], ["Dy", 0.8158, 0.4182, 0.9284], ["Dy", 0.0291, 0.6015, 0.3559], ["Dy", 0.0622, 0.3307, 0.8264], ["Dy", 0.2127, 0.7408, 0.5604], ["Dy", 0.7142, 0.8709, 0.8733], ["O", 0.2224, 0.469, 0.802], ["O", 0.1971, 0.7129, 0.9432], ["O", 0.4303, 0.7838, 0.965], ["Ga", 0.3775, 0.1619, 0.4753], ["O", 0.8931, 0.8024, 0.8274], ["O", 0.8791, 0.9283, 0.2072], ["O", 0.3504, 0.3811, 0.5942], ["Dy", 0.264, 0.1109, 0.7224], ["O", 0.7684, 0.5283, 0.7684], ["O", 0.0817, 0.1634, 0.7333], ["O", 0.6807, 0.3051, 0.7355], ["N", 0.5021, 0.8846, 0.5552], ["O", 0.8679, 0.0864, 0.6522], ["Dy", 0.7644, 0.1496, 0.7907], ["Ga", 0.1397, 0.7136, 0.1006], ["N", 0.2097, 0.1873, 0.5112], ["O", 0.5869, 0.3056, 0.5124], ["O", 0.8958, 0.3613, 0.114], ["N", 0.2128, 0.284, 0.2323], ["N", 0.4493, 0.1691, 0.328], ["N", 0.1625, 0.5389, 0.5146], ["O", 0.9799, 0.7306, 0.048], ["Dy", 0.0315, 0.6578, 0.8701], ["Dy", 0.9968, 0.9702, 0.745], ["Dy", 0.2069, 0.3593, 0.4205], ["Ga", 0.9366, 0.0627, 0.2733], ["O", 0.8907, 0.8666, 0.5926], ["N", 0.162, 0.5865, 0.1961], ["O", 0.0298, 0.6533, 0.6837], ["Dy", 0.1893, 0.1513, 0.1018], ["O", 0.6901, 0.8293, 0.0507], ["Dy", 0.6895, 0.9362, 0.2349], ["Ga", 0.3755, 0.2885, 0.2357], ["O", 0.8296, 0.2809, 0.4752], ["N", 0.4903, 0.495, 0.8798], ["O", 0.6486, 0.0924, 0.1338], ["O", 0.5915, 0.5398, 0.5111], ["Dy", 0.4945, 0.2984, 0.6862], ["Dy", 0.5221, 0.6984, 0.6038], ["O", 0.897, 0.2562, 0.8892], ["Ga", 0.6288, 0.5731, 0.8486], ["Dy", 0.8224, 0.1804, 0.0699], ["Dy", 0.5257, 0.7577, 0.1212], ["N", 0.1689, 0.8725, 0.132], ["O", 0.3886, 0.4204, 0.3519], ["Dy", 0.7551, 0.4053, 0.5954], ["Dy", 0.6597, 0.1995, 0.3672], ["O", 0.3952, 0.222, 0.8451], ["Dy", 0.5225, 0.1632, 0.0124], ["N", 0.3431, 0.6563, 0.6748], ["N", 0.8736, 0.5582, 0.5099], ["Dy", 0.3339, 0.5921, 0.2896], ["Ga", 0.4015, 0.0277, 0.2468], ["O", 0.6771, 0.2912, 0.9995], ["N", 0.0823, 0.7862, 0.3939], ["N", 0.1341, 0.9363, 0.6003], ["Dy", 0.8554, 0.378, 0.3006], ["Dy", 0.2866, 0.905, 0.961], ["O", 0.702, 0.0224, 0.4025], ["O", 0.8685, 0.5787, 0.2591], ["Dy", 0.5825, 0.441, 0.1084], ["O", 0.1132, 0.9729, 0.9022], ["O", 0.6838, 0.736, 0.2519], ["Dy", 0.7256, 0.6213, 0.3918], ["Dy", 0.9837, 0.2007, 0.5615], ["Ga", 0.1734, 0.8691, 0.2895], ["Dy", 0.3428, 0.3736, 0.9314], ["Dy", 0.359, 0.6428, 0.8614], ["Dy", 0.9824, 0.928, 0.0367], ["N", 0.2829, 0.968, 0.3616], ["O", 0.0104, 0.1015, 0.1316], ["N", 0.6569, 0.4113, 0.2947], ["Ga", 0.4287, 0.8695, 0.4113], ["Dy", 0.0839, 0.4121, 0.1331], ["O", 0.3585, 0.7208, 0.4252], ["N", 0.4288, 0.129, 0.6198], ["Dy", 0.8089, 0.6854, 0.1176], ["N", 0.489, 0.8918, 0.2585], ["N", 0.6361, 0.0021, 0.7523], ["O", 0.8317, 0.183, 0.2644], ["O", 0.9949, 0.487, 0.9309], ["Dy", 0.8325, 0.6918, 0.6606], ["Ga", 0.1825, 0.0336, 0.4744], ["O", 0.9802, 0.375, 0.6533], ["O", 0.3608, 0.0546, 0.0857], ["O", 0.4664, 0.5883, 0.1652], ["Ga", 0.0142, 0.5191, 0.5889], ["O", 0.1669, 0.2986, 0.9873], ["O", 0.8384, 0.0227, 0.9316], ["Ga", 0.2739, 0.5082, 0.6472], ["Ga", 0.4845, 0.9868, 0.6851], ["O", 0.0395, 0.4072, 0.3318], ["O", 0.7053, 0.5669, 0.0061], ["O", 0.7026, 0.7489, 0.5328], ["O", 0.3588, 0.9637, 0.7923], ["N", 0.4402, 0.3125, 0.0911]]}, "structure_after_r2scan": {"lattice_angstrom": [[11.361, -0.179, -0.229], [-0.179, 11.829, -0.346], [-0.229, -0.346, 11.336]], "sites_fractional": [["O", 0.0013, 0.0408, 0.4158], ["Ga", 0.5327, 0.4301, 0.4153], ["Ga", 0.0043, 0.8923, 0.497], ["O", 0.6465, 0.7173, 0.7802], ["Dy", 0.7101, 0.937, 0.5637], ["Dy", 0.8091, 0.405, 0.9292], ["Dy", 0.0346, 0.5993, 0.3479], ["Dy", 0.0664, 0.3374, 0.8247], ["Dy", 0.2018, 0.7482, 0.5721], ["Dy", 0.7115, 0.8907, 0.8931], ["O", 0.2253, 0.4722, 0.7983], ["O", 0.1922, 0.7056, 0.9387], ["O", 0.432, 0.778, 0.9636], ["Ga", 0.3757, 0.1615, 0.4734], ["O", 0.9028, 0.8075, 0.8521], ["O", 0.8746, 0.9166, 0.1954], ["O", 0.3585, 0.3931, 0.5864], ["Dy", 0.2707, 0.1177, 0.7217], ["O", 0.7926, 0.5393, 0.7824], ["O", 0.0839, 0.1661, 0.7358], ["O", 0.6975, 0.3178, 0.7518], ["N", 0.495, 0.8824, 0.558], ["O", 0.863, 0.0894, 0.6435], ["Dy", 0.7615, 0.1518, 0.7843], ["Ga", 0.1501, 0.7022, 0.1036], ["N", 0.2078, 0.191, 0.513], ["O", 0.6001, 0.3475, 0.5332], ["O", 0.8859, 0.3472, 0.1162], ["N", 0.2056, 0.2718, 0.2265], ["N", 0.4535, 0.1725, 0.3276], ["N", 0.162, 0.5421, 0.5092], ["O", 0.9844, 0.7163, 0.0586], ["Dy", 0.0174, 0.6431, 0.8766], ["Dy", 0.9946, 0.9862, 0.7591], ["Dy", 0.2041, 0.354, 0.4157], ["Ga", 0.9307, 0.055, 0.268], ["O", 0.8942, 0.8704, 0.607], ["N", 0.1689, 0.5769, 0.1961], ["O", 0.0381, 0.6639, 0.6861], ["Dy", 0.1798, 0.1464, 0.0766], ["O", 0.6839, 0.8074, 0.0527], ["Dy", 0.6837, 0.9471, 0.2211], ["Ga", 0.3723, 0.2795, 0.2294], ["O", 0.8335, 0.2768, 0.4734], ["N", 0.4984, 0.4912, 0.8585], ["O", 0.6535, 0.0436, 0.0553], ["O", 0.5243, 0.5865, 0.4506], ["Dy", 0.4999, 0.3263, 0.6994], ["Dy", 0.5238, 0.709, 0.6114], ["O", 0.904, 0.2523, 0.8877], ["Ga", 0.6414, 0.5792, 0.8561], ["Dy", 0.8224, 0.1657, 0.0571], ["Dy", 0.5235, 0.7454, 0.1267], ["N", 0.1808, 0.8587, 0.1394], ["O", 0.3805, 0.4102, 0.3455], ["Dy", 0.7847, 0.4063, 0.611], ["Dy", 0.6593, 0.2017, 0.3959], ["O", 0.3921, 0.2385, 0.8402], ["Dy", 0.5098, 0.1508, 0.9856], ["N", 0.3422, 0.664, 0.6747], ["N", 0.8652, 0.5575, 0.5164], ["Dy", 0.348, 0.5859, 0.302], ["Ga", 0.3956, 0.0289, 0.2444], ["O", 0.6726, 0.2723, 0.9925], ["N", 0.0686, 0.7852, 0.3959], ["N", 0.1394, 0.9474, 0.6047], ["Dy", 0.8498, 0.3753, 0.3019], ["Dy", 0.2932, 0.9, 0.9662], ["O", 0.6888, 0.0239, 0.4061], ["O", 0.8593, 0.5701, 0.2609], ["Dy", 0.5904, 0.4302, 0.1171], ["O", 0.1242, 0.986, 0.9191], ["O", 0.6856, 0.7465, 0.2657], ["Dy", 0.7148, 0.6197, 0.3905], ["Dy", 0.9888, 0.1957, 0.56], ["Ga", 0.19, 0.8486, 0.3038], ["Dy", 0.3478, 0.3827, 0.9419], ["Dy", 0.3556, 0.6332, 0.8595], ["Dy", 0.9924, 0.9077, 0.0358], ["N", 0.2879, 0.9793, 0.3668], ["O", 0.0057, 0.0917, 0.1314], ["N", 0.653, 0.4083, 0.3056], ["Ga", 0.4243, 0.8781, 0.4072], ["Dy", 0.0798, 0.4025, 0.13], ["O", 0.312, 0.7492, 0.3963], ["N", 0.4446, 0.1404, 0.6199], ["Dy", 0.811, 0.6917, 0.13], ["N", 0.4844, 0.8956, 0.2512], ["N", 0.6419, 0.9979, 0.75], ["O", 0.805, 0.1568, 0.2554], ["O", 0.9966, 0.4756, 0.9442], ["Dy", 0.8339, 0.7018, 0.6729], ["Ga", 0.1785, 0.0368, 0.4733], ["O", 0.9869, 0.3809, 0.648], ["O", 0.3547, 0.0567, 0.0831], ["O", 0.4656, 0.5733, 0.1591], ["Ga", 0.016, 0.5274, 0.5862], ["O", 0.1733, 0.3018, 0.9818], ["O", 0.8583, 0.0249, 0.9114], ["Ga", 0.2749, 0.5137, 0.64], ["Ga", 0.4878, 0.9979, 0.684], ["O", 0.0373, 0.4064, 0.3271], ["O", 0.7085, 0.5572, 0.016], ["O", 0.7022, 0.7458, 0.541], ["O", 0.3766, 0.9923, 0.8133], ["N", 0.4445, 0.3028, 0.0882]]}, "run_times": ["r²SCAN and HSE06 on the channel's crystal in our DFT code (4 atoms): 11 s on 16 vCPUs (Intel Xeon).", "melt, quench and vibrations of the glass with PET-MAD, 6 runs (106 atoms): 939 to 1,050 s each on 4 vCPUs (Intel Xeon).", "r²SCAN relaxation of the glass in our DFT code, 6 runs (106 atoms): 121 to 593 s each on 16 vCPUs (AMD EPYC, Intel Xeon).", "levels of the glass in our DFT code, once with HSE06 and twice with dielectric-dependent PBE0, 6 runs (106 atoms): 275 to 539 s each on 16 vCPUs (AMD EPYC).", "melt and quench of the insulator on the channel with PET-MAD, 10 runs (291 atoms): 633 to 2,112 s each on 16 vCPUs (AMD EPYC, Intel Xeon).", "r²SCAN relaxation of the stack in our DFT code, 10 runs (381 atoms): 438 to 1,362 s each on 16 vCPUs (AMD EPYC, Intel Xeon)."]}